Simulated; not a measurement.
{"formula": "Eu7Cl2F12", "space_group": "P-6", "property": "lattice thermal conductivity", "of": {"temperature_K": 600}, "method": {"name": "the phonons' Boltzmann equation with three-phonon, four-phonon and isotope scattering but none by spins, and wave-like tunnelling between branches, on forces from r²SCAN", "program": "The DFT code, phono3py 4.13 and FourPhonon 1.3, with our own scripts for the force constants", "known_error": "In our tests near 300 K, some in PBEsol, crystals that were too anharmonic for this method or had imaginary modes came out at 0.3 to 4 times the measured value."}, "notes": ["The crystal is taken as perfectly ordered, and any mixing of its elements on one kind of site, as in a solid solution, would usually lower the conductivity, and greatly if their masses differ widely.", "The forces are those of the ferromagnetic state that was calculated, at 0 K. Heat that the spins carry is left out, and so is their scattering of phonons. That scattering would lower the lattice's part, above all where the spins are disordered. In our test at 300 K, MnF₂, MnO and MnTe, and NiO and Fe₂O₃ with a U, came out at 0.7 to 1.4 times their measured conductivities, but Cr₂O₃ at 3.4 times.", "An element's sites are numbered in the order in which the structure lists them.", "Wavevectors q are in the reciprocal axes of the conventional cell.", "The remaining notes are on the crystal's structure and ground state.", "r²SCAN can make the volume of a compound of divalent Eu 5% too small.", "r²SCAN puts europium's filled 4f states too high, so the real gap may be much wider than r²SCAN's.", "r²SCAN can choose the wrong magnetic order, or give one to a crystal that really has none."], "caution": "Some of these results are doubtful; see the notes after them.", "structure": {"cell": {"a": 9.98, "c": 3.894}, "sites": [["Eu", "1a", 0, 0, 0], ["Eu", "3j", 0.4104, 0.1119, 0], ["Eu", "3k", 0.1148, 0.7119, 0.5], ["Cl", "1c", "1/3", "2/3", 0], ["Cl", "1f", "2/3", "1/3", 0.5], ["F", "3j", 0.1192, 0.2762, 0], ["F", "3j", 0.4303, 0.3688, 0], ["F", "3k", 0.0479, 0.4353, 0.5], ["F", "3k", 0.2153, 0.1203, 0.5]], "relaxed_in": "r²SCAN", "starting_structure": "a calculated one from the Materials Project"}, "values": {"conductivity_W_per_m_K": null}, "ground_state": {"method": "r²SCAN", "program": "dft", "energy_above_hull_meV_per_atom": 0, "magnetic_order": "ferromagnetic", "kind_of_order_is_decided_in_this_method": false}, "notes_on_the_results": {"notes": ["The conductivity isn't settled, since at 600 K the calculated widths of its phonons are on average 12.7% of their frequencies, and we trust this perturbation theory only up to 8%. Without four-phonon scattering, whose calculated rates are unsure once they are so high, the mean width would be 7.8%. The fitted force constants give no imaginary phonon.", "The solution itself came to 0.80 W/(m K), as a mean over directions. That and the figures below may be far off, and count as no values. In our tests, crystals that were too anharmonic mostly came out at 0.4 to 0.9 times their measured conductivities, but CuI at 4 times. The force constants were fitted to the forces in 68 randomly displaced supercells, with Born charges found by perturbation theory with PBEsol+U, on the crystal as relaxed in that, with a U of 8.8 eV on Eu.", "By direction, the solution came to 0.79 W/(m K) in the plane of a and b, and 0.82 along c.", "The heat capacity is 2.53 MJ/(m³ K). In displacements as large as classical thermal motion's, the cubic forces are 29% of the harmonic ones. The strongest bonds set that figure, which says little of a loosely held atom. Over all the modes, most of which carry little heat, the phonons' widths are on average 12.7% of their frequencies, and would be 7.8% without four-phonon scattering. Four-phonon collisions make 25% of the scattering of those that carry the heat.", "Half of the heat is carried by phonons below 32 cm⁻¹, and nine tenths below 104, in a spectrum that reaches 377. Half is carried by free paths of over 6.5 nm, in modes that hold 0.48% of the heat capacity. Half is carried by phonons that are faster than 2.1 km/s, and half by those that live longer than 2.8 ps. These medians follow whichever modes still carry the heat, so more scattering can raise them.", "By frequency, in steps of 25 cm⁻¹ from zero, the shares of the heat are 25, 42, 15, 7, 3, 1, 0, 0, 1 and 1%, with 5% above 250. By branch, counted from the lowest at each wavevector, the first 6 carry 18, 30, 22, 4, 1 and 3%, and the other 57 together 22%.", "These are the 8 modes with the largest shares of the heat on this mesh of 325 wavevectors, each with its number of equivalent wavevectors, its frequency, speed and lifetime, and their joint share: branch 3 at q = (1/5, 0, 0), ×6, 32 cm⁻¹, 4.1 km/s, 7.3 ps, 12.7%; branch 2 at q = (1/5, 0, 1/13), ×12, 22 cm⁻¹, 2.1 km/s, 10 ps, 8.4%; branch 2 at q = (1/5, 0, 0), ×6, 17 cm⁻¹, 2.2 km/s, 14 ps, 7.0%; branch 1 at q = (1/5, 0, 1/13), ×12, 22 cm⁻¹, 2.1 km/s, 6.0 ps, 4.5%; branch 3 at q = (1/5, 0, 1/13), ×12, 40 cm⁻¹, 3.6 km/s, 1.9 ps, 4.2%; branch 3 at q = (0, 0, 1/13), ×2, 26 cm⁻¹, 3.9 km/s, 7.2 ps, 3.4%; branch 1 at q = (1/5, 0, 0), ×6, 17 cm⁻¹, 2.1 km/s, 5.8 ps, 2.7%; branch 1 at q = (1/5, 1/5, 1/13), ×12, 31 cm⁻¹, 2.0 km/s, 3.9 ps, 2.1%. The modes nearest Γ also stand for the longer waves that the mesh misses, so their shares, and those of the lowest frequencies, depend on the mesh. The four-phonon rates are sampled at random, so the lifetime and share of a mode that is scattered mostly that way can be far off.", "It would be 19% higher without four-phonon scattering, the same with one isotope of each element, and the same by relaxation times, which treat every collision as resisting the flow. Tunnelling between modes gives 49% of it, or 0.39 W/(m K), which is left out of the shares of the heat above. Our own correction for the longest sound waves, which phono3py's mesh samples poorly, gives 9% of the conductivity. In grains of 100 nm, whose walls scatter every phonon, it is 0.75 W/(m K), or 94% as much. That includes 0.39 W/(m K) of tunnelling, which was calculated again with the walls' scattering added to the modes' widths. Of the heat in those grains, tunnelling aside, half is carried below 38 cm⁻¹ and nine tenths below 108, and the lowest three branches carry 67%. With tunnelling, the conductivity within such a grain is 0.73 W/(m K) along a, 0.73 along b and 0.78 along c. Tunnelling isn't calculated again for the mean values without four-phonon scattering and with one isotope of each element, but is held at 0.39 W/(m K).", "By the fitted force constants, the lowest optical mode at Γ is 47 cm⁻¹, moving the atoms mostly along c, with 97% of its kinetic energy on Eu (80% on Eu1 and 17% on Eu2); and the lowest mode of the waves that double the cell, at M, is 36 cm⁻¹, moving the atoms mostly along c, with 87% of its kinetic energy on Eu (52% on Eu1 and 24% on Eu3) and 12% on F. Under 40 cm⁻¹ the fit can be off by tens of cm⁻¹, and can hide a weak instability. A mode can be low because its atoms are heavy, so these shares needn't show which atom is held most loosely.", "At 600 K its phonons are strongly damped. Heat then also shifts their frequencies, which is left out, and can change the value by a third or more.", "A separate calculation of its harmonic spectrum, by frozen waves, found no imaginary mode at its own wavevectors.", "The remaining notes are on the crystal's structure and ground state.", "The magnetic order is undecided, since the lowest states are too close to rank with confidence.", "The gap depends on the order: in r²SCAN and on the same k-points, another state, with a net moment of 7.0 μB per formula unit, has a gap that is 0.14 eV wider."]}, "run_times": {"this_property": ["Drawing of randomly displaced supercells: 2 s on 4 vCPUs (AMD EPYC).", "r²SCAN single point, 72 runs (spin-polarised): from 27 s (63 atoms, 5 k-points) to 3.7 min (105 atoms, 18 k-points) on 16 vCPUs (AMD EPYC), summing to 90 min.", "PBEsol+U single point (21 atoms, 54 k-points, spin-polarised): 33 s on 4 vCPUs (AMD EPYC).", "PBEsol+U single point (21 atoms, 160 k-points, spin-polarised): 17 s on 16 vCPUs (AMD EPYC).", "PBEsol+U relaxation (21 atoms, 54 k-points, spin-polarised, 4 steps): 19 s on 16 vCPUs (AMD EPYC).", "PBEsol+U single point with band energies, 2 runs (21 atoms, 160 k-points, spin-polarised): 32 s (bands at 24 k-points) and 52 s (bands at 62 k-points) on 16 vCPUs (AMD EPYC).", "PBEsol+U DFPT permittivity and Born charges with their ground state (21 atoms, 54 k-points, further k-points of its own for the field's response, spin-polarised): 55 s on 16 vCPUs (AMD EPYC).", "phono3py and FourPhonon, phonon Boltzmann transport with three-phonon scattering and randomly sampled four-phonon processes, after a fit of force constants to given forces (21 atoms, 325 three-phonon q-points): 3.2 min on 16 vCPUs (AMD EPYC).", "Together these used 26 vCPU-hours."]}}